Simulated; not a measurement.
{"formula": "Rb3LiTh2Te6", "space_group": "C2/m", "property": "orbital make-up of the electronic states", "method": {"name": "r²SCAN+rVV10, with Löwdin's projections of the states", "program": "our DFT code", "known_error": "In our tests on 61 crystals, our DFT code and VASP agreed within 0.05 eV on a centre and 1 point on a share nine times in ten, but another choice of orbitals often changes a share by 10 to 60% of itself, and typically moves a centre by 0.1 eV, or by 0.3 for an early metal's d and 0.7 for a metal's p."}, "notes": ["Our DFT code projects the states on free atoms' orbitals, made orthogonal by Löwdin's method, and our own script averages over energy, so counts and shares are approximate.", "A shell's centre is the mean energy of the middle 80% of its filled states, over all its element's atoms, and its marks are the means around their 10% and 90% points. Its count includes its share of the bonds, so a formally empty shell has one too.", "Energies are from the valence-band top, and states are counted down to −12 eV, or −17 for Rb 4p, Th 6d, Te 5s and Te 5p. A shell may have gaps between its marks, so its centre is a mean and needn't be a level. Weight in a distant band can pull a mark far out, and the centre too.", "The shares of the highest filled and the lowest empty state are means over any states that are degenerate with them. Those within 0.3 eV can differ, since a flatter band nearby can outweigh that state.", "In reality the 5f states of Th are much changed by spin–orbit coupling and by correlation, which are left out, so their figures are only a rough guide.", "The rest of the states lies in shells that aren't named, such as most elements' outer s, or in no orbital, as between the atoms. Most metals' empty p shells aren't projected on, so their neighbours' counts and shares take in part of that weight.", "The d shell of Th is wide enough to take in part of the neighbours' states, so its weight in the filled states can be too high.", "The f shell of Th is empty in the free atom, so its count is mixed in from other states, and its weight in the filled states depends much on the projection.", "r²SCAN puts the empty f levels of Th too low, so their share of the lowest empty states can be too high.", "These states are calculated without spin–orbit coupling, which would split Rb 4p, Te 5p, Th 5f and Th 6d.", "The remaining notes are on the crystal's structure and ground state.", "The gap in r²SCAN+rVV10 is typically 20 to 30% too narrow, by our tests.", "With spin–orbit coupling a gap in r²SCAN+rVV10 is usually too narrow, so it needn't be nearer the real one than the gap without."], "values": {"filled_shells": {"Rb 4p": {"electrons_per_atom": 6.0, "centre_eV": -10.69, "lower_mark_eV": -10.9, "upper_mark_eV": -10.3}, "Th 6d": {"electrons_per_atom": 2.4, "centre_eV": null, "lower_mark_eV": null, "upper_mark_eV": -0.8}, "Th 5f": {"electrons_per_atom": 0.6, "centre_eV": -0.58, "lower_mark_eV": -2.8, "upper_mark_eV": -0.1}, "Te 5s": {"electrons_per_atom": 1.7, "centre_eV": -9.49, "lower_mark_eV": -10.2, "upper_mark_eV": -9.0}, "Te 5p": {"electrons_per_atom": 4.8, "centre_eV": -1.12, "lower_mark_eV": -2.2, "upper_mark_eV": -0.2}}, "shares_within_0.3_eV_of_the_valence_band_top_percent": {"Te 5p": 88, "Th 5f": 7, "Th 6d": 2, "the rest": 2}, "shares_within_0.3_eV_of_the_conduction_band_bottom_percent": {"Th 6d": 59, "Th 5f": 17, "Te 5p": 8, "the rest": 16}, "shares_of_the_highest_filled_state_percent": {"Te 5p": 82, "Th 5f": 17, "the rest": 1}, "shares_of_the_lowest_empty_state_percent": {"Th 6d": 66, "Te 5p": 7, "Th 5f": 6, "the rest": 20}}, "structure": {"cell": {"a": 7.954, "b": 13.781, "c": 8.805, "beta": 107.43}, "sites": [["Rb", "2a", 0, 0, 0], ["Rb", "4g", 0, 0.3375, 0], ["Li", "2d", 0, 0.5, 0.5], ["Th", "4h", 0, 0.1671, 0.5], ["Te", "4i", 0.2292, 0, 0.7025], ["Te", "8j", 0.2383, 0.3301, 0.7053]], "relaxed_in": "r²SCAN+rVV10", "starting_structure": "a calculated one from the Alexandria database"}, "ground_state": {"method": "r²SCAN+rVV10", "program": "our DFT code", "energy_above_hull_meV_per_atom": 11, "magnetic_order": "none"}, "notes_on_the_results": {"notes": ["Part of Th 6d lies far down, among the s bands, which pull its lower mark down to −8.6 eV, and can pull its centre too, which comes out at −2.24 eV, so neither is given as a value.", "The highest energy at which Rb 4p holds most of the states is −10.56 eV, and the next band begins 0.35 eV above that."]}, "run_times": {"this_property": ["Our DFT code, r²SCAN+rVV10 single point with density of states (12 atoms, 48 k-points, 567-point k-mesh for the density of states): 99 s on 16 vCPUs (Intel Xeon)."]}}